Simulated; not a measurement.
{"formula": "V2Pd8Cu", "space_group": "C2/m", "property": "orbital make-up of the electronic states", "method": {"name": "r²SCAN, with Löwdin's projections of the states", "program": "our DFT code", "known_error": "In our tests on 61 crystals, our DFT code and VASP agreed within 0.05 eV on a centre and 1 point on a share nine times in ten, but another choice of orbitals often changes a share by 10 to 60% of itself, and typically moves a centre by 0.1 eV, or by 0.3 for an early metal's d and 0.7 for a metal's p."}, "notes": ["Our DFT code projects the states on free atoms' orbitals, made orthogonal by Löwdin's method, and our own script averages over energy, so counts and shares are approximate.", "A shell's centre is the mean energy of the middle 80% of its filled states, over all its element's atoms, and its marks are the means around their 10% and 90% points. Its count includes its share of the bonds, so a formally empty shell has one too.", "Energies are from the Fermi level, and states are counted down to −12 eV, or −17 for V 3d. A shell may have gaps between its marks, so its centre is a mean and needn't be a level. Weight in a distant band can pull a mark far out, and the centre too.", "Densities of states are of both spins, and are converged to about 5%, except beside narrow peaks and in dips. Those at the Fermi level are averaged over about 0.1 eV, so beside a steep edge they take in its tail.", "The rest of the states lies in shells that aren't named, such as most elements' outer s, or in no orbital, as between the atoms. Most metals' empty p shells aren't projected on, so their neighbours' counts and shares take in part of that weight.", "The remaining notes are on the crystal's structure and ground state.", "r²SCAN can give a metal moments that are too large, or that the real one lacks, and can choose the wrong order."], "caution": "The crystal's structure or ground state is in some doubt; see the notes after the results.", "values": {"filled_shells": {"V 3d": {"electrons_per_atom": 3.7, "centre_eV": -2.13, "lower_mark_eV": -4.8, "upper_mark_eV": -0.3}, "Pd 4d": {"electrons_per_atom": 9.3, "centre_eV": -3.06, "lower_mark_eV": -5.0, "upper_mark_eV": -1.0}, "Cu 3d": {"electrons_per_atom": 9.8, "centre_eV": -2.19, "lower_mark_eV": -3.7, "upper_mark_eV": -1.1}}, "states_at_the_fermi_level_per_eV_per_atom": 0.75, "mean_states_per_eV_per_atom_in_ranges_from_the_fermi_level": {"−1.5 to 0 eV": 1.2, "−0.3 to 0 eV": 0.75, "0 to 0.3 eV": 0.79, "0 to 1.5 eV": 0.74}, "shares_at_the_fermi_level_percent": {"Pd 4d": 42, "V 3d": 40, "Cu 3d": 3, "the rest": 16}, "states_at_the_fermi_level_per_eV_per_atom_of_its_element": {"V 3d": 1.63, "Pd 4d": 0.43, "Cu 3d": 0.22}}, "structure": {"cell": {"a": 13.776, "b": 3.92, "c": 6.105, "beta": 105.79}, "sites": [["V", "4i", 0.2752, 0, 0.3536], ["Pd", "4i", 0.0976, 0, 0.4576], ["Pd", "4i", 0.1798, 0, 0.9163], ["Pd", "4i", 0.357, 0, 0.8032], ["Pd", "4i", 0.4548, 0, 0.2691], ["Cu", "2a", 0, 0, 0]], "relaxed_in": "r²SCAN", "starting_structure": "a calculated one from the Alexandria database"}, "ground_state": {"method": "r²SCAN", "program": "our DFT code", "energy_above_hull_meV_per_atom": 31, "magnetic_order": "ferromagnetic", "kind_of_order_is_decided_in_this_method": false}, "notes_on_the_results": {"notes": ["Within 1.5 eV of the Fermi level the density of states, per eV and atom and averaged over about 0.1 eV, is highest (1.77) at the lower end of that range. Within 1.5 eV of the Fermi level it is lowest (0.55) at +1.45 eV.", "The remaining notes are on the crystal's structure and ground state.", "The magnetic order is undecided, since the lowest states are too close to rank with confidence."]}, "run_times": {"this_property": ["Our DFT code, r²SCAN single point with density of states (11 atoms, 600 k-points, 3,564-point k-mesh for the density of states, spin-polarised): 3.4 min on 16 vCPUs (AMD EPYC)."]}}